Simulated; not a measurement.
{"formula": "CsRuH2F8", "space_group": "C2/m", "property": "effective masses", "method": {"name": "r²SCAN without spin–orbit coupling or phonons, as the bare bands' conductivity masses, averaged over each edge's carriers at 300 K", "program": "The DFT code and BoltzTraP2 26.3.1"}, "notes": ["A carrier's mass is the harmonic mean over directions.", "The distance to the next band is the least at one k-point, among the states within 0.1 eV of the edge.", "The masses are averaged over magnetic domains.", "The moments are held in their order, which a real crystal may have lost at 300 K. Another order, even of nearly the same energy, can halve or double a heavy mass.", "Values are capped at 50 mₑ. A heavier mass is only rough, and the interpolation's noise can make it far too light.", "The remaining notes are on the crystal's structure and ground state.", "r²SCAN can choose the wrong magnetic order, or give one to a crystal that really has none."], "caution": "Some of these results are doubtful; see the notes after them.", "structure": {"cell": {"a": 8.898, "b": 5.536, "c": 8.276, "beta": 103.29}, "sites": [["Cs", "2a", 0, 0, 0], ["Ru", "2c", 0, 0, 0.5], ["H", "4i", 0.2977, 0, 0.751], ["F", "4i", 0.2173, 0, 0.5567], ["F", "4i", 0.3204, 0, 0.8692], ["F", "8j", 0.0009, 0.2338, 0.662]], "relaxed_in": "r²SCAN", "starting_structure": "a calculated one from the Alexandria database"}, "values": {"electron_mass_mₑ": "over 50", "electron_masses_by_direction_mₑ": {"along a": 31, "along b": "over 50", "normal to the ab plane": "over 50"}, "electron_density_of_states_mass_mₑ": 26, "effective_density_of_conduction_states_at_300_K_per_cm3": 3.3e+21, "distance_to_the_next_conduction_band_of_its_spin_eV": 0.02, "hole_mass_mₑ": "over 50", "hole_masses_by_direction_mₑ": {"along b": "over 50", "at 4° from a": "over 50", "at 4° from the normal to the ab plane": "over 50"}, "hole_density_of_states_mass_mₑ": 26, "effective_density_of_valence_states_at_300_K_per_cm3": 3.4e+21, "distance_to_the_next_valence_band_of_its_spin_eV": 0.05}, "ground_state": {"method": "r²SCAN", "program": "dft", "energy_above_hull_meV_per_atom": 27, "magnetic_order": "antiferromagnetic"}, "notes_on_the_results": {"notes": ["Electrons: 31.2 mₑ along a, 81 along b and 13000 normal to the ab plane, with a harmonic mean of 67. Their density-of-states mass, with all bands and valleys, is 25.7 mₑ. At the edge's own wavevector, the next band of its spin lies 0.11 eV higher. Among the states within 0.1 eV of the edge, that vertical distance falls to about 0.02 eV.", "Holes: 79 mₑ along b, 130 at 4° from a and 580 at 4° from the normal to the ab plane, with a harmonic mean of 140. Their density-of-states mass, with all bands and valleys, is 26.3 mₑ. At the edge's own wavevector, the next band of its spin lies 0.05 eV lower. Among the states within 0.1 eV of the edge, that vertical distance is no smaller.", "The gap of these bands, 2.13 eV, is well under HSE06's, 3.77, so their edges may be other states than the real ones, or have other shapes.", "The magnetic cell is twice as large as the crystal's primitive cell. That folds the bands, so the next band can be the same one, brought from another wavevector.", "A check of the slopes at some points suggests that the interpolation makes the electrons about 11% too heavy.", "The remaining notes are on the crystal's structure and ground state.", "The crystal's relaxation began in space group P-1 with 12 atoms in the primitive cell, and ended within 0.03 Å of the higher symmetry of space group C2/m.", "Without a U, the gap in r²SCAN of a compound with moments on an open d shell can be several times too narrow.", "The ground state leaves out spin–orbit coupling, which is strong on Ru, and can change or remove the moments, and with them the order and any gap."], "on_the_method": {"known_error": "We have no test on magnets or on bands as narrow as its electrons' and holes', whose masses depend strongly on the functional, and whose real carriers often hop as small polarons."}}, "run_times": {"this_property": ["r²SCAN single point with band energies, 4 runs (24 atoms, 105 k-points, spin-polarised): from 13 s (bands at 36 k-points) to 1.8 min (bands at 320 k-points) on 16 vCPUs, summing to 4.5 min.", "BoltzTraP2, band interpolation and Boltzmann transport (24 atoms, 12 bands, 82 irreducible k-points): 4 s on 4 vCPUs (AMD EPYC).", "Together these used 72 vCPU-minutes."]}}